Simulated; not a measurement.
{"step": "Ru(CH3C(O)CC(CH3)O)(acac)2* → Ru(acac)2* + CH3C(O)CC(CH3)O*", "abbreviations": {"acac": "acetylacetonate, C5H7O2"}, "face": "RuAl(100)", "about": "Part of a network of reactions for the thermal atomic layer deposition of RuAl on itself. The slab was cut from the crystal at rev-vdW-DF2's lattice (a = 2.993 Å), and is 8.8 Å thick, with its lowest 57% of atoms held and Al outermost. In rev-vdW-DF2 it had the lowest surface energy of 8 endings of 5 low-index faces that aren't polar, each in its smallest cell, at chemical potentials midway between those of the film's equilibria with its two neighbouring solids. In rev-vdW-DF2's tests of this slab with Cl, CO and an adatom, a finer k-mesh than the energies' moved an energy of adsorption by up to 0.02 eV (0.9%), a wider cell (where the site was the same) by 0.02 eV (0.9%), and more held layers by 0.02 eV (1.2%), where the percentages are of those energies' mean size.", "method": "Plane-wave PAW DFT in our DFT code. rev-vdW-DF2 made the structures and vibrations, from starts that learned potentials proposed, and r²SCAN+rVV10, optB88-vdW and RPBE are single points on those structures. optB88-vdW is close kin to rev-vdW-DF2, so their agreement shows little, and RPBE has no dispersion, so it binds large fragments too weakly. A star marks what is adsorbed. Each fragment is alone in its cell on a clean face, where a film that grows is crowded and rough. Energies are electronic, with no zero-point energy unless they say so. The slab is Al72Ru54, with its lowest 72 atoms held, in a cell of 1.61 nm² by 27.5 Å, with a dipole correction. Its k-mesh is 2×2 shifted for structures and 3×3 for energies, which are extrapolated from a Gaussian smearing of 0.2 eV. Each energy had a search for lower electronic states. rev-vdW-DF2's also tested for a magnet, and the other methods have spin only where it found one. Wavenumbers are with the slab held still, so by the reduced mass the stretch of a bond to one of its atoms is too low, by up to about half where that atom is much the lighter. Reactants and products are each at their lowest found, and apart, from runs that aren't among those timed here. Atoms count as bonded within 1.22 times the sum of their covalent radii plus 0.1 Å, and hollows of different stacking aren't told apart.", "search": "The learned potential PET-MAD began 64 scans, and refined the lowest, which it also tried at 24 other places. Another learned potential climbed from 32 copies of the lowest tops. DFT tried 1 of the lowest paths, and a lower one may exist. Moves between sites and conformers are taken to be faster than the step. One calculator jumped between all these structures, which is the likely cause of any warning on its trajectory's energy.", "known_errors": ["Against 15 barriers of small molecules on Ru, Rh, Ir and NiAl, derived from measurements (three are those of functionals that match molecular beams, one of them RPBE), the mean absolute error was 0.41 eV (46% of the mean size) in rev-vdW-DF2, 0.50 (55%) in r²SCAN+rVV10, 0.35 (39%) in optB88-vdW and 0.16 (18%) in RPBE. On average rev-vdW-DF2 put the 7 from the gas 0.56 eV (77%) too low, the 5 splittings on the surface 0.29 eV (31%) too low and the 3 recombinations 0.28 eV (22%) too high. In rev-vdW-DF2, 29 differences between them of over 0.2 eV (0.87 on average) were 58% off, and 86% had the right sign. So rev-vdW-DF2 missed our pass mark (0.2 eV and 25%, with differences under 50% off and 85% right in sign). RPBE met it. Trends between faces are barely tested. No measured case had a halogen, a precursor or a large ligand, or was on Mo or a silicide.", "In all 26 whole reactions that were checked against tabulated enthalpies (of metal halides, carbonyls and RuO₄), all four methods put the way from the gaseous precursor to the film too far uphill, by a mean 1.6 to 1.9 eV a molecule (47% to 57% of the mean size). Their spread doesn't show this error, and how it's shared among the steps is unknown.", "A random 162 steps were searched again on PET-MAD alone, about three times as hard and from another seed. In rev-vdW-DF2 its top was over 0.1 eV lower (about 14% of a typical barrier) in 24, and that much higher in 11. Only 10 of the lower ones were converged saddles that lead to the products, and those were at most 0.5 eV lower.", "As a test of the program alone, VASP made r²SCAN+rVV10 single points on the same structures for 1099 steps of smaller fragments without spin. Its barriers differed from our DFT code's by a mean 0.004 eV (0.6% of their mean size), and by at most 0.03."], "outcome": "The top is a saddle that was converged on DFT's forces, with a negative curvature along its mode. DFT relaxations from its two sides gave the structures before and after it. Those could stop at 0.05 eV/Å, so either may be a shelf and no true minimum.", "top_above_the_reactants_eV": {"rev-vdW-DF2": 0.92, "r²SCAN+rVV10": 0.95, "optB88-vdW": 0.95, "RPBE": 0.34, "range": "0.61 eV, 77% of their mean size (0.03 eV without RPBE)"}, "reaction_energy_eV": {"rev-vdW-DF2": -1.82, "r²SCAN+rVV10": -1.71, "optB88-vdW": -1.78, "RPBE": -2.5, "range": "0.79 eV, 40% of their mean size (0.11 eV without RPBE)", "signs": "agree"}, "rates": {"about": "By transition-state theory, at kT/h over the highest in free energy of the top and the two sides, with no tunnelling, diffusion or count of equivalent paths. Where two fragments meet, a constant is per site, and is to be multiplied by both coverages. The adsorbate's atoms vibrate harmonically on a rigid slab, with imaginary modes and those under 50 cm⁻¹ raised to that, which understates the entropy of what is loosely bound.", "°C": [200, 300, 400], "forward": {"rev-vdW-DF2_zero_point_change_to_the_top_eV": -0.03, "rev-vdW-DF2_prefactor_over_the_top_at_300_°C_per_s": "3.8e+14", "log10_rate_constant_per_s": {"rev-vdW-DF2": [5.0, 6.8, 8.0], "r²SCAN+rVV10": [4.8, 6.6, 7.8], "optB88-vdW": [4.7, 6.5, 7.8], "RPBE": [11.2, 11.9, 12.3], "range": [6.5, 5.4, 4.5], "range_without_RPBE": [0.3, 0.3, 0.2]}}, "backward": {"rev-vdW-DF2_zero_point_change_to_the_top_eV": -0.02, "rev-vdW-DF2_prefactor_over_the_top_at_300_°C_per_s": "1.5e+13", "log10_rate_constant_per_s": {"rev-vdW-DF2": [-15.9, -10.8, -7.2], "r²SCAN+rVV10": [-14.9, -10.0, -6.5], "optB88-vdW": [-15.7, -10.6, -7.1], "RPBE": [-17.0, -11.7, -7.9], "range": [2.1, 1.7, 1.4], "range_without_RPBE": [1.0, 0.8, 0.7]}}}, "in_rev-vdW-DF2": {"apart": {"Ru(CH3C(O)CC(CH3)O)(acac)2*": "Ru to 4 Al; O to 1 Al (×6); C to 1 Al (×2)", "Ru(acac)2*": "Ru to 2 Al; O to 1 Al (×4)", "CH3C(O)CC(CH3)O*": "O to 1 Al (×2); C to 1 Al"}, "along_the_path": {"before": {"eV_against_the_top_on_the_structures_mesh": -0.83, "parting_Ru1–O42_Å": 2.19, "bonded": "Ru to 4 Al; O to 1 Al (×6); C to 1 Al (×2)"}, "top": {"eV_against_the_top_on_the_structures_mesh": 0.0, "parting_Ru1–O42_Å": 2.37, "bonded": "Ru to 4 Al; O to 1 Al (×5); C to 1 Al"}, "after": {"eV_against_the_top_on_the_structures_mesh": -0.84, "parting_Ru1–O42_Å": 3.02, "bonded": "Ru to 4 Al and 1 Ru; O to 1 Al (×5); C to 1 Al"}}, "at_the_top": {"bonds_to_the_slab_Å": {"Ru1–Al(s)": [2.67, 2.68, 2.88, 2.89], "O15–Al(s)": [1.97], "O21–Al(s)": [1.89], "O29–Al(s)": [1.83], "O35–Al(s)": [1.9], "C36–Al(s)": [2.0], "O42–Al(s)": [1.89]}, "own_bonds_Å": {"C2–C6": 1.5, "Ru1–O7": 2.02, "C6–O7": 1.3, "C6–C8": 1.41, "C8–C10": 1.39, "C10–C11": 1.49, "Ru1–O15": 2.04, "C10–O15": 1.34, "C16–C20": 1.49, "Ru1–O21": 2.14, "C20–O21": 1.33, "C20–C22": 1.4, "C22–C24": 1.41, "C24–C25": 1.5, "C24–O29": 1.29, "C30–C34": 1.51, "C34–O35": 1.31, "C34–C36": 1.42, "C36–C37": 1.4, "C37–C38": 1.51, "Ru1–O42": 2.37, "C37–O42": 1.34}, "bader_charge_e": -3.88, "bader_charges_e": {"Ru1": 0.24, "C2": 0.02, "C6": 0.65, "O7": -1.13, "C8": -0.05, "C10": 0.56, "C11": 0.02, "O15": -1.26, "C16": 0.01, "C20": 0.62, "O21": -1.29, "C22": -0.04, "C24": 0.74, "C25": 0.01, "O29": -1.35, "C30": 0.01, "C34": 0.69, "O35": -1.33, "C36": -0.6, "C37": 0.6, "C38": 0.02, "O42": -1.3}, "work_function_eV": {"clean": 3.39, "with_it": 2.83}, "largest_move_of_a_slab_atom_Å": 0.29, "wavenumbers_cm-1": "120i 47 52 58 61 65 72 90 96 100 108 114 119 127 134 138 148 157 160 171 176 190 197 206 214 219 235 240 253 265 272 278 282 287 304 316 377 393 416 436 452 453 465 466 516 550 573 579 581 583 614 629 629 650 790 795 831 890 896 914 920 931 983 985 988 989 994 997 997 999 1001 1003 1007 1012 1152 1173 1194 1234 1239 1272 1316 1326 1327 1330 1335 1340 1340 1341 1344 1350 1389 1398 1400 1401 1411 1414 1416 1420 1423 1425 1434 1436 1443 1451 1511 1513 2866 2908 2914 2919 2923 2930 2945 2958 2960 2963 2983 3003 3032 3032 3033 3034 3044 3054 3075 3087", "structure_Å": "Ru1 0.00 0.00 1.91; C2 0.50 -3.95 3.57; H3 1.39 -4.54 3.81; H4 -0.09 -4.49 2.82; H5 -0.13 -3.88 4.48; C6 0.86 -2.58 3.07; O7 -0.15 -1.89 2.61; C8 2.16 -2.07 3.25; H9 2.85 -2.71 3.81; C10 2.68 -0.84 2.86; C11 4.01 -0.35 3.32; H12 4.51 -1.09 3.96; H13 4.66 -0.10 2.46; H14 3.89 0.59 3.89; O15 2.04 0.04 2.08; C16 -2.31 1.57 3.76; H17 -2.04 2.36 3.05; H18 -3.02 1.95 4.51; H19 -1.37 1.28 4.27; C20 -2.87 0.39 3.03; O21 -2.13 -0.06 2.01; C22 -4.02 -0.25 3.47; H23 -4.47 0.20 4.36; C24 -4.57 -1.48 3.07; C25 -5.55 -2.20 3.95; H26 -5.08 -3.13 4.31; H27 -5.87 -1.61 4.81; H28 -6.42 -2.51 3.35; O29 -4.25 -2.11 1.98; C30 2.74 5.37 4.19; H31 1.76 5.17 4.65; H32 3.49 4.74 4.70; H33 3.02 6.42 4.36; C34 2.75 5.09 2.71; O35 3.54 5.89 2.05; C36 1.95 4.11 2.06; C37 1.24 3.05 2.65; C38 1.42 2.54 4.05; H39 2.46 2.64 4.40; H40 1.12 1.48 4.10; H41 0.78 3.10 4.75; O42 0.35 2.35 1.95; Al(s) -2.26 0.06 0.13; Al(s) -0.09 2.26 0.11; Al(s) 1.98 0.09 0.12; Al(s) -0.16 -1.96 0.11; Al(s) -4.34 -2.04 0.16; Al(s) 3.97 6.30 0.25; Al(s) 1.94 4.27 0.07"}}, "notes": ["Whatever has over nine atoms other than H is in a wider cell than the rest. Each energy is taken against its own cell's clean slab."], "run_times": ["a search for a fragment's poses with the learned potential PET-MAD (168 atoms): 2,713 s on 16 vCPUs (AMD EPYC).", "a search for a step's saddles with the learned potential PET-MAD (168 atoms): 7,613 s on 16 vCPUs (AMD EPYC).", "rev-vdW-DF2 search for a saddle and its ends in our DFT code, with the learned potential PET-MAD choosing the steps (168 atoms): 1,234 s on 16 vCPUs (AMD EPYC).", "rev-vdW-DF2 relaxation of a slab in our DFT code (126 atoms): 84 s on 16 vCPUs (AMD EPYC).", "rev-vdW-DF2 single point on a slab in our DFT code, with a search for lower electronic states, 3 runs (126 to 168 atoms): 52 to 851 s each on 16 vCPUs (AMD EPYC).", "r²SCAN+rVV10 single point on a slab in our DFT code, with a search for lower electronic states, 2 runs (126 to 168 atoms): 325 to 355 s each on 16 vCPUs (AMD EPYC).", "optB88-vdW single point on a slab in our DFT code, with a search for lower electronic states, 2 runs (126 to 168 atoms): 91 to 123 s each on 16 vCPUs (AMD EPYC).", "RPBE single point on a slab in our DFT code, with a search for lower electronic states, 2 runs (126 to 168 atoms): 63 to 120 s each on 16 vCPUs (AMD EPYC).", "searches for saddles and their ends with a learned potential, and not DFT (168 atoms): 18 s on one shared H100.", "rev-vdW-DF2 force constants of an adsorbate by finite differences in our DFT code, 7 runs (168 atoms): 1,031 to 1,682 s each on 16 vCPUs (AMD EPYC, Intel Xeon)."]}